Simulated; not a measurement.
{"step": "cyclo[CH2CH2CH2CH2CHCH]* → cyclo[CH2CH2CH2CHCHCH]* + H*", "face": "C54-TiSi₂(131)", "about": "Part of a network of reactions for the thermal atomic layer deposition of TiSi2 on itself. The slab was cut from the crystal at rev-vdW-DF2's lattice (a = 4.805, b = 8.267, c = 8.541 Å), and is 7.5 Å thick, with its lowest 50% of atoms held and Si and Ti outermost. In rev-vdW-DF2 its surface energy is 10% above that of the lowest face that was tried, (111), at chemical potentials midway between those of the film's equilibria with its two neighbouring solids. In rev-vdW-DF2's tests of this slab with Cl, CO and an adatom, a finer k-mesh than the energies' moved an energy of adsorption by up to 0.01 eV (0.8%), a wider cell (where the site was the same) by 0.008 eV (0.5%), and more held layers by 0.01 eV (0.7%), where the percentages are of those energies' mean size. By rev-vdW-DF2's static energies this ending would take up more Si even at the film's Si-poor limit, so a lone fragment here binds to a face that would probably be partly covered. The film is taken to be this form of the crystal, though it may grow in another, or be amorphous.", "method": "Plane-wave PAW DFT in our DFT code. rev-vdW-DF2 made the structures and vibrations, from starts that learned potentials proposed, and r²SCAN+rVV10, optB88-vdW and RPBE are single points on those structures. optB88-vdW is close kin to rev-vdW-DF2, so their agreement shows little, and RPBE has no dispersion, so it binds large fragments too weakly. A star marks what is adsorbed. Each fragment is alone in its cell on a clean face, where a film that grows is crowded and rough. Energies are electronic, with no zero-point energy unless they say so. The slab is Ti24Si48, with its lowest 36 atoms held, in a cell of 1.11 nm² by 25 Å, with a dipole correction. Its k-mesh is 2×2 shifted for structures and 3×3 shifted for energies, which are extrapolated from a Gaussian smearing of 0.2 eV. Each energy had a search for lower electronic states. rev-vdW-DF2's also tested for a magnet, and the other methods have spin only where it found one. Wavenumbers are with the slab held still, so by the reduced mass the stretch of a bond to one of its atoms is too low, by up to about half where that atom is much the lighter. Reactants and products are each at their lowest found, and apart, from runs that aren't among those timed here. Free molecules and solids were relaxed in rev-vdW-DF2 too, in cells and meshes of their own, and each method has one cutoff for them and the slab. Atoms count as bonded within 1.22 times the sum of their covalent radii plus 0.1 Å, and hollows of different stacking aren't told apart.", "search": "The learned potential PET-MAD began 18 scans and 40 guesses with the bonds half made, and refined the lowest, which it also tried at 24 other places. Another learned potential climbed from 32 copies of the lowest tops. DFT tried 3 of the lowest paths, and a lower one may exist. Moves between sites and conformers are taken to be faster than the step. One calculator jumped between all these structures, which is the likely cause of any warning on its trajectory's energy.", "known_errors": ["Against 15 barriers of small molecules on Ru, Rh, Ir and NiAl, derived from measurements (three are those of functionals that match molecular beams, one of them RPBE), the mean absolute error was 0.41 eV (46% of the mean size) in rev-vdW-DF2, 0.50 (55%) in r²SCAN+rVV10, 0.35 (39%) in optB88-vdW and 0.16 (18%) in RPBE. On average rev-vdW-DF2 put the 7 from the gas 0.56 eV (77%) too low, the 5 splittings on the surface 0.29 eV (31%) too low and the 3 recombinations 0.28 eV (22%) too high. In rev-vdW-DF2, 29 differences between them of over 0.2 eV (0.87 on average) were 58% off, and 86% had the right sign. So rev-vdW-DF2 missed our pass mark (0.2 eV and 25%, with differences under 50% off and 85% right in sign). RPBE met it. Trends between faces are barely tested. No measured case had a halogen, a precursor or a large ligand, or was on Mo or a silicide.", "A random 162 steps were searched again on PET-MAD alone, about three times as hard and from another seed. In rev-vdW-DF2 its top was over 0.1 eV lower (about 14% of a typical barrier) in 24, and that much higher in 11. Only 10 of the lower ones were converged saddles that lead to the products, and those were at most 0.5 eV lower.", "As a test of the program alone, VASP made r²SCAN+rVV10 single points on the same structures for 1099 steps of smaller fragments without spin. Its barriers differed from our DFT code's by a mean 0.004 eV (0.6% of their mean size), and by at most 0.03."], "outcome": "The top is a saddle that was converged on DFT's forces, with a negative curvature along its mode. DFT relaxations from its two sides gave the structures before and after it. Those could stop at 0.05 eV/Å, so either may be a shelf and no true minimum.", "top_above_the_reactants_eV": {"rev-vdW-DF2": 0.39, "r²SCAN+rVV10": 0.49, "optB88-vdW": 0.41, "RPBE": 0.64, "range": "0.25 eV, 52% of their mean size (0.10 eV without RPBE)"}, "top_above_the_free_molecule_eV": {"rev-vdW-DF2": -0.78, "r²SCAN+rVV10": -0.79, "optB88-vdW": -0.76, "RPBE": 0.6, "range": "1.39 eV, 190% of their mean size (0.03 eV without RPBE)", "signs": "differ, but only by RPBE's"}, "reaction_energy_eV": {"rev-vdW-DF2": 0.09, "r²SCAN+rVV10": 0.17, "optB88-vdW": 0.08, "RPBE": 0.34, "range": "0.26 eV, 153% of their mean size (0.09 eV without RPBE)", "signs": "agree"}, "rates": {"about": "By transition-state theory, at kT/h over the highest in free energy of the top and the two sides, with no tunnelling, diffusion or count of equivalent paths. Where two fragments meet, a constant is per site, and is to be multiplied by both coverages. The adsorbate's atoms vibrate harmonically on a rigid slab, with imaginary modes and those under 50 cm⁻¹ raised to that, which understates the entropy of what is loosely bound.", "°C": [200, 300, 400], "forward": {"rev-vdW-DF2_zero_point_change_to_the_top_eV": -0.15, "rev-vdW-DF2_prefactor_over_the_top_at_300_°C_per_s": "9.4e+12", "log10_rate_constant_per_s": {"rev-vdW-DF2": [10.4, 10.9, 11.3], "r²SCAN+rVV10": [9.3, 10.0, 10.5], "optB88-vdW": [10.1, 10.7, 11.1], "RPBE": [7.7, 8.7, 9.4], "range": [2.7, 2.2, 1.9], "range_without_RPBE": [1.1, 0.9, 0.8]}}, "backward": {"rev-vdW-DF2_zero_point_change_to_the_top_eV": 0.01, "rev-vdW-DF2_prefactor_over_the_top_at_300_°C_per_s": "3.5e+12", "log10_rate_constant_per_s": {"rev-vdW-DF2": [9.3, 9.9, 10.3], "r²SCAN+rVV10": [9.1, 9.7, 10.1], "optB88-vdW": [8.9, 9.6, 10.0], "RPBE": [9.3, 9.9, 10.3], "range": [0.4, 0.3, 0.3], "range_without_RPBE": [0.4, 0.3, 0.3]}}, "from_the_gas": {"about": "Of an ideal gas that is trapped at every collision, and then either leaves or takes this step, on 15 sites a nm².", "collisions_per_site_and_s_at_10_Pa": [8900.0, 8100.0, 7500.0], "log10_chance_per_collision": {"rev-vdW-DF2": [0.0, 0.0, 0.0], "r²SCAN+rVV10": [0.0, 0.0, 0.0], "optB88-vdW": [0.0, 0.0, 0.0], "RPBE": [-10.4, -9.3, -8.6], "range": [10.4, 9.3, 8.6], "range_without_RPBE": [0.0, 0.0, 0.0]}}}, "in_rev-vdW-DF2": {"apart": {"cyclo[CH2CH2CH2CH2CHCH]*": "C to 1 Si and 1 Ti; H to 1 Ti; C to 1 Si", "cyclo[CH2CH2CH2CHCHCH]*": "C to 1 Ti (×2); C to 1 Si", "H*": "H to 2 Ti"}, "along_the_path": {"before": {"eV_against_the_top_on_the_structures_mesh": -0.36, "parting_C5–H6_Å": 1.17, "bonded": "C to 1 Si; C to 1 Ti (×2); H to 1 Ti"}, "top": {"eV_against_the_top_on_the_structures_mesh": 0.0, "parting_C5–H6_Å": 1.69, "bonded": "C to 1 Si; C to 1 Ti (×2); H to 1 Si and 1 Ti"}, "after": {"eV_against_the_top_on_the_structures_mesh": -0.12, "parting_C5–H6_Å": 2.36, "bonded": "C to 1 Si; C to 1 Ti (×2); H to 1 Si and 1 Ti"}}, "at_the_top": {"bonds_to_the_slab_Å": {"C1–Si(s)": [1.99], "C3–Ti(s)": [2.35], "C5–Ti(s)": [2.43], "H6–Ti(s)": [1.79], "H6–Si(s)": [1.89]}, "own_bonds_Å": {"C1–C3": 1.51, "C3–C5": 1.41, "C5–C8": 1.52, "C8–C11": 1.53, "C1–C14": 1.54, "C11–C14": 1.53}, "bader_charge_e": -1.03, "bader_charges_e": {"C1": -0.52, "C3": -0.21, "C5": -0.13, "C8": 0.05, "C11": 0.04, "C14": 0.05}, "work_function_eV": {"clean": 4.38, "with_it": 4.0}, "d_band_centre_of_the_bonded_atoms_when_clean_eV": 0.95, "largest_move_of_a_slab_atom_Å": 0.19, "wavenumbers_cm-1": "702i 74 79 112 175 213 291 326 390 443 499 547 631 700 754 798 834 864 881 943 998 1023 1046 1060 1092 1113 1143 1181 1242 1259 1300 1310 1327 1343 1400 1421 1428 1433 1583 2885 2900 2912 2938 2944 2950 2960 3003 3055", "structure_Å": "C1 0.00 0.00 1.98; H2 -0.84 -0.69 2.18; C3 1.30 -0.77 2.04; H4 1.25 -1.85 2.16; C5 2.51 -0.12 2.36; H6 3.43 0.41 1.05; H7 3.32 -0.80 2.67; C8 2.52 1.22 3.09; H9 2.66 0.97 4.16; H10 3.39 1.83 2.79; C11 1.23 2.02 2.92; H12 1.20 2.81 3.69; H13 1.25 2.55 1.95; C14 -0.02 1.15 3.00; H15 -0.08 0.70 4.01; H16 -0.92 1.77 2.86; Si(s) -0.32 0.60 0.12; Ti(s) 2.39 -0.56 -0.03; Si(s) 4.50 0.71 -0.48"}}, "notes": ["No barrier was sought between the gas and its adsorbed state."], "run_times": ["a search for a fragment's poses with the learned potential PET-MAD (88 atoms): 646 s on 16 vCPUs (Intel Xeon).", "a search for a step's saddles with the learned potential PET-MAD (88 atoms): 1,126 s on 16 vCPUs (Intel Xeon).", "rev-vdW-DF2 search for a saddle and its ends in our DFT code, with the learned potential PET-MAD choosing the steps, 2 runs (88 atoms): 479 to 584 s each on 16 vCPUs (Intel Xeon).", "rev-vdW-DF2 relaxation of a slab in our DFT code (72 atoms): 31 s on 16 vCPUs (AMD EPYC).", "rev-vdW-DF2 single point on a slab in our DFT code, with a search for lower electronic states, 3 runs (72 to 88 atoms): 14 to 617 s each on 16 vCPUs (AMD EPYC, Intel Xeon).", "r²SCAN+rVV10 single point on a slab in our DFT code, with a search for lower electronic states, 2 runs (72 to 88 atoms): 104 to 159 s each on 16 vCPUs (AMD EPYC, Intel Xeon).", "optB88-vdW single point on a slab in our DFT code, with a search for lower electronic states, 2 runs (72 to 88 atoms): 31 to 162 s each on 16 vCPUs (AMD EPYC, Intel Xeon).", "RPBE single point on a slab in our DFT code, with a search for lower electronic states, 2 runs (72 to 88 atoms): 40 to 46 s each on 16 vCPUs (AMD EPYC, Intel Xeon).", "searches for saddles and their ends with a learned potential, and not DFT (88 atoms): 22 s on one shared H100.", "rev-vdW-DF2 force constants of an adsorbate by finite differences in our DFT code, 3 runs (88 atoms): 294 to 691 s each on 16 vCPUs (AMD EPYC, Intel Xeon)."]}